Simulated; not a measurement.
{"property": "core-level binding energies and their shifts (XPS)", "surface": "α-cristobalite SiO₂(101) with 4.9 single silanols per nm²", "species": "What this step leaves on the surface.", "step": "Oxidant's insertion, on α-cristobalite SiO₂(101) with 4.9 single silanols per nm²: first SiH₂(NEt₂)₂ binds at O–H and loses NEt₂ as HNEt₂; and in this step O₃ enters a C–H bond of the grafted group's NEt₂", "equation": "O–SiH₂(NEt₂)* + O₃ → O–SiH₂(NEtCHMe–OOOH)*", "notation": "A star marks what is bound to the surface. The atoms before a grafted atom count the surface's hydrogens that its ligands have taken, and it may be bonded to more. NEt₂ is diethylamido.", "molecules": ["SiH₂(NEt₂)₂, bis(diethylamino)silane (BDEAS)", "O₃, ozone"], "structure_from": "r²SCAN+rVV10 in our DFT code relaxed it, after a search with a learned potential. In that functional the step's energy is -2.58 eV, where a negative one is downhill. That doesn't show that the step occurs, and the product may have lower forms.", "slab": "The slab was cut from the bulk crystal, with two sheets of tetrahedra. Its lowest layers are held at the bulk's places, and their cut bonds are capped with H. Its top was annealed with the learned potential PET-MAD-S 1.6, and r²SCAN+rVV10 then chose among several forms. Here its cell has 67 O, 33 Si, 27 H, 4 C and N in all, on 1.63 nm², which makes 0.61 of the added species per nm².", "definition": "A binding energy is the energy that takes one electron out of that atom's core shell, with the other electrons relaxed and the nuclei held, as in the main line of an X-ray photoelectron spectrum (XPS). It counts from the clean face's vacuum level, with the substrate's own lines held where they are on the clean face, as spectra are aligned in practice. A measured spectrum counts from the sample's Fermi level, and so lies several eV lower, so it's the distances between the lines here, the substrate's included, that compare with one. A shift is this line less the other, so that a positive one is a higher binding energy. Its initial-state part is the change in the depth of the shell's Kohn–Sham level without a hole, and its final-state part is the rest, which is negative where the hole is better screened. Satellites, multiplets and vibrations are left out.", "method": "Plane-wave PAW DFT in VASP 6.6.1, in r²SCAN, HSE06 and PBEsol, all on that one structure, with a cutoff of 450 eV, real-space projectors, Gaussian smearing of 0.05 eV, the Γ point, and the Coulomb kernel cut off across the vacuum. The PAW files are O, Si_GW, H, C and N_GW. Each energy is the difference of two self-consistent total energies, with and without the hole (ΔSCF). The hole is spherical and has no spin, and the rest of the core is frozen. The runs have no spin. The electron leaves the slab. Our own classical correction turns the thin slab, with a hole in every cell, into a thick solid with one hole. It treats the hole as a charge in a layered dielectric (after Komsa and Pasquarello, Phys. Rev. Lett. 110, 095505, 2013), whose permittivity is the slab's own answer to a field in r²SCAN. With a hole the bands' fillings are held, with few or no empty bands, so VASP's warnings of too few bands and of their order are expected. The energy is minimised until a step gains under 3 meV, or for at most 16 steps (twice, if those still gain over 30), in PBEsol from the ground state's orbitals, and then in each other functional from the last one's. That aims at the state which grows out of the ground state, though where the hole pulls an empty level down, electrons can drift into it. Charges are Bader's, from critic2, and count the hole's own. They're only a rough guide to a shift, since a hole makes its atom's basin swell, and the border between two atoms of one element moves easily. So a species' gain of Bader electrons overstates what the hole draws from the slab, most of all where its atom is bonded to the surface. A bond here is a distance within about 0.4 Å of the sum of two covalent radii. For H that is 0.3 Å, so a line's fragment may be named without an H that bridges to the surface.", "scale": "The calculation gives only differences, so each functional is made to match one measured line of each element, which no shift depends on: Si 2p3/2 at 107.1 eV in SiH4 gas (our estimate from the 107.3 eV that Ozaki et al., 2016 give for Si 2p, which we take for the doublet's centre); O 1s at 539.9 eV in H2O gas (as given by Ozaki et al., 2016); N 1s at 405.52 eV in NH3 gas (as given by Jana and Herbert, 2023); C 1s at 290.84 eV in CH4 gas (as given by Wang and Chong, 2025).", "known_errors": "Our lab check was on OH, water and small molecules on oxides, half of them on TiO₂. r²SCAN missed 14 measured shifts between two lines of one element in one sample by 0.30 eV on average, or 11% of their mean size (HSE06 by 0.31 eV and PBEsol by 0.29 eV), and by 1.1 at most, and had the right sign in 14 of the 14 of 0.2 eV or more. It missed 4 distances between lines of unlike elements by 0.34 eV on average, or 0.16% (HSE06 by 0.26 eV and PBEsol by 0.53 eV), and by 0.5 at most. That met our own marks. It had no case like this one, with such a species on this sort of substrate, so these values' errors may be larger. On the molecules by which we chose the PAW files, r²SCAN's shifts differed on average from those of all-electron PySCF, whose whole core relaxes, by 0.18 eV for Si (7%; 6 molecules; 0.11 eV in the final-state part alone), 0.03 eV for O (2%; 8 molecules; 0.05 eV in the final-state part alone), 0.04 eV for N (1%; 8 molecules; 0.02 eV in the final-state part alone) and 0.05 eV for C (1%; 10 molecules; 0.03 eV in the final-state part alone). In tests on a few insulators and semiconductors, a line moved by 0.03 eV on average and 0.16 at most with the holes twice as far apart, at the same coverage (21 holes, in PBEsol); by 0.03 eV on average and 0.10 at most with a thicker slab (9 holes, in PBEsol); by 0.01 eV on average and 0.08 at most with a finer k-mesh (15 holes, in PBEsol); by 0.03 eV on average and 0.13 at most with a cutoff of 600 eV and exact projectors (9 holes, in r²SCAN). Between our thin slabs of one compound, the distance of the substrate's own lines from each other varies by up to about 0.4 eV (0.7 in SrTiO₃). No shift of a surface species from a free molecule was checked against measurements, and such a one also has the error of the face's vacuum level. The lines are for this coverage, and include the field of the species in the other cells. In three PBEsol tests outside metals, a quarter of the coverage moved a line by 0.14 to 0.37 eV, or 14 to 27% of the species' change to the vacuum level. A line also depends on its structure: bonds 0.02 Å shorter moved one molecule's Hf 4f by 0.22 eV.", "doubts_on_the_structure": ["Each line's atom is described by its bonds in the structure that was used."], "substrate": {"about": "Its own lines are of a hole on one atom near the clean slab's middle, which is only 4 Å under its outermost atoms, moved by their initial-state shifts to the mean of that element's atoms there.", "binding_energy_eV": {"Si 2p3/2": {"r²SCAN": 108.64, "HSE06": 108.69, "PBEsol": 108.4}, "O 1s": {"r²SCAN": 537.97, "HSE06": 537.95, "PBEsol": 537.94}}, "electronic_permittivity_in_the_slab's_middle_in_r²SCAN": 2.2, "change_of_the_vacuum_level_from_the_clean_face's_in_r²SCAN_eV": -0.47}, "lines": [{"line": "Si 2p3/2", "atom": "Si1", "which_is": "Si in C4H12NO3Si, bonded to 2 H and N, and to O of the surface", "atoms_like_it_with_itself": 1, "bond_lengths_ang": {"H": [1.48, 1.48], "N": [1.73], "surface O": [1.63]}, "height_over_the_clean_face's_outermost_heavy_atom_ang": 1.5, "binding_energy_eV": {"r²SCAN": 107.25, "HSE06": 107.28, "PBEsol": 107.14}, "shifts": [{"from": "the substrate's own line", "eV": {"r²SCAN": -1.39, "HSE06": -1.41, "PBEsol": -1.27}, "initial-state_part_in_r²SCAN_eV": -1.19, "final-state_part_in_r²SCAN_eV": -0.2}, {"from": "free SiH2(NEt2)2's Si bonded to 2 H and 2 N", "eV": {"r²SCAN": 1.13, "HSE06": 1.12, "PBEsol": 1.08}, "initial-state_part_in_r²SCAN_eV": 1.48, "final-state_part_in_r²SCAN_eV": -0.35}], "in_r²SCAN": {"bader_charge_without_and_with_the_hole_e": [2.9, 2.52], "species'_gain_of_bader_electrons_with_the_hole": 0.21, "correction_for_the_hole's_images_already_included_eV": 2.25}}, {"line": "O 1s", "atom": "O2", "which_is": "O in C4H12NO3Si, bonded to O and C", "atoms_like_it_with_itself": 1, "bond_lengths_ang": {"O": [1.45], "C": [1.49]}, "hydrogen_bonds": ["accepted from O, 1.85 Å from the H"], "height_over_the_clean_face's_outermost_heavy_atom_ang": 1.8, "doubt": "Its energy was slow to settle, probably as electrons drifted into a level that the hole pulls down. So every functional's value may include some or all of that transfer, and a measured line may be split, or lie higher. ", "binding_energy_eV": {"r²SCAN": 539.04, "HSE06": 539.23, "PBEsol": 539.06}, "shifts": [{"from": "the substrate's own line", "eV": {"r²SCAN": 1.06, "HSE06": 1.28, "PBEsol": 1.12}, "initial-state_part_in_r²SCAN_eV": 1.85, "final-state_part_in_r²SCAN_eV": -0.79}, {"from": "free O3's O bonded to O", "eV": {"r²SCAN": -2.71, "HSE06": -2.53, "PBEsol": -2.71}, "initial-state_part_in_r²SCAN_eV": -0.73, "final-state_part_in_r²SCAN_eV": -1.98}], "in_r²SCAN": {"bader_charge_without_and_with_the_hole_e": [-0.56, -0.33], "species'_gain_of_bader_electrons_with_the_hole": 0.08, "correction_for_the_hole's_images_already_included_eV": 2.29}}, {"line": "N 1s", "atom": "N3", "which_is": "N in C4H12NO3Si, bonded to 2 C and Si", "atoms_like_it_with_itself": 1, "bond_lengths_ang": {"C": [1.42, 1.47], "Si": [1.73]}, "height_over_the_clean_face's_outermost_heavy_atom_ang": 2.6, "binding_energy_eV": {"r²SCAN": 404.41, "HSE06": 404.45, "PBEsol": 404.55}, "shifts": [{"from": "free SiH2(NEt2)2's N bonded to 2 C and Si", "eV": {"r²SCAN": 0.87, "HSE06": 0.88, "PBEsol": 0.84}, "initial-state_part_in_r²SCAN_eV": 1.4, "final-state_part_in_r²SCAN_eV": -0.53}], "in_r²SCAN": {"bader_charge_without_and_with_the_hole_e": [-1.55, -1.33], "species'_gain_of_bader_electrons_with_the_hole": 0.09, "correction_for_the_hole's_images_already_included_eV": 2.31}}, {"line": "C 1s", "atom": "C4", "which_is": "C in C4H12NO3Si, bonded to 2 H, N and C", "atoms_like_it_with_itself": 1, "bond_lengths_ang": {"H": [1.09, 1.09], "N": [1.47], "C": [1.52]}, "height_over_the_clean_face's_outermost_heavy_atom_ang": 2.6, "binding_energy_eV": {"r²SCAN": 291.4, "HSE06": 291.43, "PBEsol": 291.39}, "shifts": [{"from": "free SiH2(NEt2)2's C bonded to 2 H, N and C", "eV": {"r²SCAN": 0.24, "HSE06": 0.23, "PBEsol": 0.21}, "initial-state_part_in_r²SCAN_eV": 0.77, "final-state_part_in_r²SCAN_eV": -0.53}], "in_r²SCAN": {"bader_charge_without_and_with_the_hole_e": [0.35, -0.74], "species'_gain_of_bader_electrons_with_the_hole": 0.06, "correction_for_the_hole's_images_already_included_eV": 2.32}}, {"line": "O 1s", "atom": "O5", "which_is": "O in C4H12NO3Si, bonded to 2 O", "atoms_like_it_with_itself": 1, "bond_lengths_ang": {"O": [1.43, 1.45]}, "hydrogen_bonds": ["accepted from O, 1.87 Å from the H"], "height_over_the_clean_face's_outermost_heavy_atom_ang": 2.0, "doubt": "Its energy was slow to settle, probably as electrons drifted into a level that the hole pulls down. So every functional's value may include some or all of that transfer, and a measured line may be split, or lie higher. ", "binding_energy_eV": {"r²SCAN": 540.62, "HSE06": 540.84, "PBEsol": 540.65}, "shifts": [{"from": "the substrate's own line", "eV": {"r²SCAN": 2.65, "HSE06": 2.89, "PBEsol": 2.71}, "initial-state_part_in_r²SCAN_eV": 3.38, "final-state_part_in_r²SCAN_eV": -0.73}, {"from": "free O3's O bonded to 2 O", "eV": {"r²SCAN": -6.67, "HSE06": -6.68, "PBEsol": -6.6}, "initial-state_part_in_r²SCAN_eV": -4.21, "final-state_part_in_r²SCAN_eV": -2.46}], "in_r²SCAN": {"bader_charge_without_and_with_the_hole_e": [-0.11, -0.02], "species'_gain_of_bader_electrons_with_the_hole": 0.08, "correction_for_the_hole's_images_already_included_eV": 2.28}}, {"line": "O 1s", "atom": "O6", "which_is": "O in C4H12NO3Si, bonded to H and O", "atoms_like_it_with_itself": 1, "bond_lengths_ang": {"H": [0.98], "O": [1.43]}, "hydrogen_bonds": ["donated to O, 1.97 Å from the H"], "height_over_the_clean_face's_outermost_heavy_atom_ang": 2.1, "doubt": "Its energy was slow to settle, probably as electrons drifted into a level that the hole pulls down. So every functional's value may include some or all of that transfer, and a measured line may be split, or lie higher. ", "binding_energy_eV": {"r²SCAN": 539.4, "HSE06": 539.61, "PBEsol": 539.32}, "shifts": [{"from": "the substrate's own line", "eV": {"r²SCAN": 1.42, "HSE06": 1.66, "PBEsol": 1.38}, "initial-state_part_in_r²SCAN_eV": 1.68, "final-state_part_in_r²SCAN_eV": -0.26}, {"from": "free O3's O bonded to O", "eV": {"r²SCAN": -2.35, "HSE06": -2.14, "PBEsol": -2.45}, "initial-state_part_in_r²SCAN_eV": -0.9, "final-state_part_in_r²SCAN_eV": -1.45}], "in_r²SCAN": {"bader_charge_without_and_with_the_hole_e": [-0.62, null], "species'_gain_of_bader_electrons_with_the_hole": 0.08, "correction_for_the_hole's_images_already_included_eV": 2.28}}, {"line": "C 1s", "atom": "C7", "which_is": "C in C4H12NO3Si, bonded to H, N, O and C", "atoms_like_it_with_itself": 1, "bond_lengths_ang": {"H": [1.09], "N": [1.42], "O": [1.49], "C": [1.51]}, "height_over_the_clean_face's_outermost_heavy_atom_ang": 3.0, "binding_energy_eV": {"r²SCAN": 293.06, "HSE06": 293.22, "PBEsol": 293.01}, "shifts": [{"from": "free SiH2(NEt2)2's C bonded to 2 H, N and C", "eV": {"r²SCAN": 1.9, "HSE06": 2.02, "PBEsol": 1.82}, "initial-state_part_in_r²SCAN_eV": 2.58, "final-state_part_in_r²SCAN_eV": -0.68}], "in_r²SCAN": {"bader_charge_without_and_with_the_hole_e": [0.8, -0.31], "species'_gain_of_bader_electrons_with_the_hole": 0.08, "correction_for_the_hole's_images_already_included_eV": 2.35}}, {"line": "C 1s", "atom": "C8", "which_is": "C in C4H12NO3Si, bonded to 3 H and C", "atoms_like_it_with_itself": 1, "bond_lengths_ang": {"H": [1.09, 1.09, 1.09], "C": [1.52]}, "height_over_the_clean_face's_outermost_heavy_atom_ang": 1.6, "binding_energy_eV": {"r²SCAN": 290.08, "HSE06": 290.09, "PBEsol": 290.07}, "shifts": [{"from": "free SiH2(NEt2)2's C bonded to 3 H and C", "eV": {"r²SCAN": -0.12, "HSE06": -0.12, "PBEsol": -0.16}, "initial-state_part_in_r²SCAN_eV": 0.48, "final-state_part_in_r²SCAN_eV": -0.6}], "in_r²SCAN": {"bader_charge_without_and_with_the_hole_e": [0.04, -1.12], "species'_gain_of_bader_electrons_with_the_hole": 0.05, "correction_for_the_hole's_images_already_included_eV": 2.26}}, {"line": "C 1s", "atom": "C9", "which_is": "C in C4H12NO3Si, bonded to 3 H and C", "atoms_like_it_with_itself": 1, "bond_lengths_ang": {"H": [1.09, 1.09, 1.09], "C": [1.51]}, "height_over_the_clean_face's_outermost_heavy_atom_ang": 4.1, "binding_energy_eV": {"r²SCAN": 290.83, "HSE06": 290.86, "PBEsol": 290.81}, "shifts": [{"from": "free SiH2(NEt2)2's C bonded to 3 H and C", "eV": {"r²SCAN": 0.62, "HSE06": 0.65, "PBEsol": 0.58}, "initial-state_part_in_r²SCAN_eV": 0.98, "final-state_part_in_r²SCAN_eV": -0.36}], "in_r²SCAN": {"bader_charge_without_and_with_the_hole_e": [0.02, -1.1], "species'_gain_of_bader_electrons_with_the_hole": 0.06, "correction_for_the_hole's_images_already_included_eV": 2.44}}, {"line": "O 1s", "atom": "O10", "which_is": "surface O bonded to Si, and to Si of the species", "atoms_like_it_with_itself": 1, "bond_lengths_ang": {"Si": [1.6], "species Si": [1.63]}, "height_over_the_clean_face's_outermost_heavy_atom_ang": 0.0, "binding_energy_eV": {"r²SCAN": 537.7, "HSE06": 537.65, "PBEsol": 537.7}, "shifts": [{"from": "the substrate's own line", "eV": {"r²SCAN": -0.27, "HSE06": -0.3, "PBEsol": -0.24}, "initial-state_part_in_r²SCAN_eV": -0.18, "final-state_part_in_r²SCAN_eV": -0.09}], "in_r²SCAN": {"bader_charge_without_and_with_the_hole_e": [-1.64, -0.92], "correction_for_the_hole's_images_already_included_eV": 2.13}}], "agreement_of_the_functionals": {"shifts_whose_sign_they_agree_on": 14, "shifts_whose_sign_they_disagree_on": 0, "their_mean_span": "0.14 eV, or 8% of the shifts' mean size"}, "clean_face's_top_atoms'_binding_energies_in_r²SCAN_eV": ["O bonded to H and Si, 0.3 Å deep: 538.52", "Si bonded to 4 O, 1.4 Å deep: 108.74", "O bonded to 2 Si, 1.3 Å deep: 538.13", "Si bonded to 4 O, 1.8 Å deep: 108.64", "O bonded to 2 Si, 1.9 Å deep: 538.04", "Si bonded to 4 O, 2.3 Å deep: 108.73", "O bonded to 2 Si, 2.9 Å deep: 537.98", "Si bonded to 4 O, 2.9 Å deep: 108.63"], "structure": {"about": "In Å, with z along the outward normal. The atoms with lines are numbered, and the rest of the species and the slab's nearest atoms follow.", "cell_ang": [[12.857, 0.0, 0.0], [-2.052, 12.692, 0.0], [0.0, 0.0, 24.0]], "atoms": ["Si1 0.00 0.00 0.00", "O2 -2.92 0.78 0.25", "N3 -1.26 -0.55 1.05", "C4 -1.64 -1.97 1.06", "O5 -3.94 1.78 0.48", "O6 -5.20 1.12 0.59", "C7 -2.19 0.42 1.50", "C8 -2.74 -2.36 0.09", "C9 -3.13 0.00 2.60", "O10 -0.53 0.26 -1.52", "H 1.04 -1.05 -0.03", "H 0.48 1.29 0.55", "H -2.45 -2.11 -0.93", "H -3.69 -1.87 0.32", "H -2.90 -3.44 0.13", "H -1.91 -2.25 2.09", "H -0.74 -2.53 0.82", "H -1.66 1.34 1.79", "H -5.34 0.80 -0.33", "H -3.74 -0.85 2.32", "H -2.55 -0.25 3.49", "H -3.80 0.83 2.85", "Si -0.40 1.01 -2.93", "H -3.59 -0.02 -1.28", "H -4.12 2.96 -0.96", "O -4.39 -0.04 -1.84", "H 0.64 -3.12 -1.54", "O -0.28 -3.25 -1.80", "O 0.83 2.06 -2.86", "O -0.21 -0.08 -4.11", "O -1.78 1.80 -3.25", "O -3.46 -2.02 -3.39", "O -4.64 3.59 -1.48", "O 2.90 -2.94 -1.54", "H -6.77 3.21 -1.53", "O -2.08 -4.19 -3.52", "Si -4.35 -0.68 -3.33", "Si -3.56 -3.59 -3.79", "O 1.94 -1.32 -3.29", "Si -0.53 -3.82 -3.30", "Si 0.77 -1.33 -4.41", "O -4.61 -4.39 -2.86"]}, "run_times": ["the ground state of a slab in VASP, in PBEsol and then r²SCAN and then HSE06, with its answer to a field (132 atoms): 1,757 s on 16 vCPUs (AMD EPYC).", "a core hole of a slab in VASP, in PBEsol and then r²SCAN and then HSE06, 10 runs (132 atoms): 688 to 1,534 s each on 16 vCPUs (AMD EPYC, Intel Xeon)."]}